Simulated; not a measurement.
{"formula": "Mg5In3", "space_group": "Fmmm", "property": "surface energy and work function", "of": {"face": "(1 1 1)", "terminations": ["In, with Mg at 0.56 Å beneath it as cut", "Mg, with In at 0.60 Å, Mg at 1.20 Å and In at 1.84 Å beneath it as cut"]}, "method": {"name": "r²SCAN on a slab", "program": "dft", "known_error": "In our r²SCAN tests, work functions were 0.2 eV too low on average and up to 0.7 (37 faces of 16 crystals), and five elements' mean surface energies within 21% of measurement; compounds' are untested."}, "notes": ["The surface stress is rough: in our test on one face of a metal, it went from 0.8 to 1.9 N/m with the mesh and the thickness.", "The slab's two sides differ, so its energy and stress are their means, and any pair of numbers is in the order of the terminations.", "The slab is bare and stoichiometric. A learned potential (PET-OMat) chose its cut and starting positions, from which r²SCAN relaxed it, with its middle held. A reconstruction may have been missed, and no other thickness was tried."], "caution": "The crystal's structure or ground state is in some doubt; see the notes after the results.", "structure": {"cell": {"a": 6.392, "b": 8.803, "c": 12.814}, "sites": [["Mg", "4a", 0, 0, 0], ["Mg", "16j", 0.25, 0.25, 0.1255], ["In", "4b", 0, 0, 0.5], ["In", "8i", 0, 0, 0.2416]], "relaxed_in": "r²SCAN", "starting_structure": "a calculated one from the Alexandria database", "slab": {"atoms": 24, "thickness_A": 14.4, "surface_cell": {"a": 5.44, "b": 7.16, "gamma": 105.2}}}, "values": {"mean_surface_energy_J_per_m2": 0.69, "work_function_eV": [3.99, 3.61], "mean_tensile_surface_stress_averaged_over_directions_N_per_m": 1.0, "outer_atoms_move_out_from_slab_middle_A": [{"In": -0.12}, {"Mg": -0.16}]}, "ground_state": {"method": "r²SCAN", "program": "dft", "energy_above_hull_meV_per_atom": 10, "magnetic_order": "none"}, "notes_on_the_results": {"notes": ["The cut breaks 23.9 Mg–In (3.10 to 3.21 Å), 13.3 Mg–Mg (3.16 to 3.20 Å) and 5.3 In–In (3.20 to 3.31 Å) bonds per nm², for the two new faces together.", "Another cut of this face gives 0.68 J/m², as the mean of its two sides.", "Another cut of this face gives 0.69 J/m².", "The remaining notes are on the crystal's structure and ground state.", "Learned potentials relaxed some other structures of this formula and put them higher, and DFT didn't calculate them, so one may still be lower."]}, "run_times": {"this_property": ["The learned potential PET-OMat, first guess at the structure, which DFT may not use (8 atoms): 12 s on 4 vCPUs (AMD EPYC).", "The learned potential PET-OMat, screening and relaxations of candidate slabs, 3 runs (at most 112 atoms): from 31 s (1 face) to 2.0 min (12 faces) on 16 vCPUs (Intel Xeon), summing to 3.0 min.", "r²SCAN relaxation in a fixed cell, 6 runs (cell with vacuum): from 20 s (16 atoms, 49 k-points, 3 steps) to 1.8 min (48 atoms, 24 k-points, 5 steps) on 16 vCPUs, summing to 5.7 min.", "r²SCAN single point, 11 runs: from 11 s (8 atoms, 1,100 k-points) to 1.9 min (48 atoms, 40 k-points, cell with vacuum) on 16 vCPUs (AMD EPYC), summing to 7.5 min.", "Together these used 4.3 vCPU-hours.", "These runs were for 6 cuts of its faces together."]}}